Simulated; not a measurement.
{"property": "core-level binding energies and their shifts (XPS)", "surface": "bare InP(110)", "species": "HfCp(NMe2)3 ((cyclopentadienyl)tris(dimethylamido)hafnium), adsorbed whole. 1 of its N is bonded to 1 In of the surface.", "structure_from": "r²SCAN+rVV10 in our DFT code relaxed it, after a search with a learned potential. It's the lowest structure found in which the adsorbate stays whole, and its reactions, which may lead lower, weren't searched for. In that functional it lies at -1.41 eV from the clean slab and the free adsorbate.", "series": ["Core levels after adsorption of compounds of Hf on bare InP(110), changing the ligands", "Core levels after adsorption of HfCp(NMe2)3 on the bare (110) faces of zinc-blende semiconductors, changing the compound"], "slab": "The slab was cut from the bulk crystal, with 5 atomic layers and a bare, relaxed back. The lowest 2 are held. Here its cell has 30 In, 30 P, Hf, 11 C, 23 H and 3 N in all, on 1.47 nm², which makes 0.68 of the added species per nm².", "definition": "A binding energy is the energy that takes one electron out of that atom's core shell, with the other electrons relaxed and the nuclei held, as in the main line of an X-ray photoelectron spectrum (XPS). It counts from the clean face's vacuum level, with the substrate's own lines held where they are on the clean face, as spectra are aligned in practice. A measured spectrum counts from the sample's Fermi level, and so lies several eV lower, so it's the distances between the lines here, the substrate's included, that compare with one. A shift is this line less the other, so that a positive one is a higher binding energy. Its initial-state part is the change in the depth of the shell's Kohn–Sham level without a hole, and its final-state part is the rest, which is negative where the hole is better screened. Satellites, multiplets and vibrations are left out.", "method": "Plane-wave PAW DFT in VASP 6.6.1, in r²SCAN, HSE06 and PBEsol, all on that one structure, with a cutoff of 450 eV, real-space projectors, Gaussian smearing of 0.05 eV, a shifted 2×2 mesh, and the Coulomb kernel cut off across the vacuum. The PAW files are In_d, P_GW, Hf_sv_GW, C, H and N_GW. Each energy is the difference of two self-consistent total energies, with and without the hole (ΔSCF). The hole is spherical and has no spin, and the rest of the core is frozen. The runs have no spin. The electron leaves the slab. Our own classical correction turns the thin slab, with a hole in every cell, into a thick solid with one hole. It treats the hole as a charge in a layered dielectric (after Komsa and Pasquarello, Phys. Rev. Lett. 110, 095505, 2013), whose permittivity is the slab's own answer to a field in r²SCAN. With a hole the bands' fillings are held, with few or no empty bands, so VASP's warnings of too few bands and of their order are expected. The energy is minimised until a step gains under 3 meV, or for at most 16 steps (twice, if those still gain over 30), in PBEsol from the ground state's orbitals, and then in each other functional from the last one's. That aims at the state which grows out of the ground state, though where the hole pulls an empty level down, electrons can drift into it. HSE06 took one point of that mesh, plus r²SCAN's change from there to the whole mesh. Charges are Bader's, from critic2, and count the hole's own. They're only a rough guide to a shift, since a hole makes its atom's basin swell, and the border between two atoms of one element moves easily. So a species' gain of Bader electrons overstates what the hole draws from the slab, most of all where its atom is bonded to the surface. A bond here is a distance within about 0.4 Å of the sum of two covalent radii.", "scale": "The calculation gives only differences, so each functional is made to match one measured line of each element, which no shift depends on: Hf 4f7/2 at 14.2 eV from the Fermi level in hafnium (as given by the X-Ray Data Booklet), with HSE06 made to match r²SCAN on HfCl4 gas instead; N 1s at 405.52 eV in NH3 gas (as given by Jana and Herbert, 2023); C 1s at 290.84 eV in CH4 gas (as given by Wang and Chong, 2025); In 3d5/2 at 443.9 eV from the Fermi level in indium (as given by the X-Ray Data Booklet), with HSE06 made to match r²SCAN on InMe3 gas instead; P 2p3/2 at 137.04 eV in PH3 gas (our estimate from the 136.87 eV of Perry et al., 1974, on a later calibration). ", "known_errors": "Our lab check was on bare and ended faces of Si, Ge, diamond and SiC, small organic molecules on Si and Ge, and bare III–V faces. r²SCAN missed 31 measured shifts between two lines of one element in one sample by 0.12 eV on average, or 25% of their mean size (HSE06 by 0.12 eV and PBEsol by 0.14 eV), and by 0.6 at most, and had the right sign in 24 of the 25 of 0.2 eV or more. It missed 6 distances between lines of unlike elements by 0.17 eV on average, or 0.06% (HSE06 by 0.16 eV and PBEsol by 0.24 eV), and by 0.3 at most. In a change of those from one species or surface to another it missed by 0.23 eV, or 25% of the changes' mean size. That met our own marks. It had no case like this one, with such a species on this sort of substrate, so these values' errors may be larger. A transition metal's own line in a compound is less sure: r²SCAN missed 6 measured shifts of Ti, Cr, Fe and Co between gases by 0.45 eV on average, or 18% (HSE06 by 0.30 eV). The scale of Hf and In is set in a metallic crystal, and carries over to other materials less well. On such scales r²SCAN's binding energies of gases were off from measurements by -0.1 to +0.1 eV for Sn, -1.2 to -0.3 eV for Ti, -1.1 to -0.3 eV for Cr, +0.3 to +0.4 eV for Fe and +0.2 to +0.9 eV for Co (at most 0.3%), and no other element was tested. A distance between such a line and another element's has that error too, and shifts between like compounds should be surer. On the molecules by which we chose the PAW files, r²SCAN's shifts differed on average from those of all-electron PySCF, whose whole core relaxes, by 0.04 eV for Hf (2%; 3 molecules; 0.25 eV in the final-state part alone), 0.04 eV for N (1%; 8 molecules; 0.02 eV in the final-state part alone), 0.05 eV for C (1%; 10 molecules; 0.03 eV in the final-state part alone), 0.04 eV for In (2%; 3 molecules; 0.08 eV in the final-state part alone) and 0.25 eV for P (7%; 6 molecules; 0.10 eV in the final-state part alone). In tests on a few insulators and semiconductors, a line moved by 0.03 eV on average and 0.16 at most with the holes twice as far apart, at the same coverage (21 holes, in PBEsol); by 0.03 eV on average and 0.10 at most with a thicker slab (9 holes, in PBEsol); by 0.01 eV on average and 0.08 at most with a finer k-mesh (15 holes, in PBEsol); by 0.03 eV on average and 0.13 at most with a cutoff of 600 eV and exact projectors (9 holes, in r²SCAN). Between our thin slabs of one compound, the distance of the substrate's own lines from each other varies by up to about 0.4 eV (0.7 in SrTiO₃). No shift of a surface species from a free molecule was checked against measurements, and such a one also has the error of the face's vacuum level. The lines are for this coverage, and include the field of the species in the other cells. In three PBEsol tests outside metals, a quarter of the coverage moved a line by 0.14 to 0.37 eV, or 14 to 27% of the species' change to the vacuum level. A line also depends on its structure: bonds 0.02 Å shorter moved one molecule's Hf 4f by 0.22 eV.", "substrate": {"about": "Its own lines are of a hole on one atom near the clean slab's middle, which is only 4 Å under its outermost atoms, moved by their initial-state shifts to the mean of that element's atoms there.", "binding_energy_eV": {"In 3d5/2": {"r²SCAN": 449.21, "HSE06": 449.18, "PBEsol": 449.12}, "P 2p3/2": {"r²SCAN": 133.32, "HSE06": 133.34, "PBEsol": 133.51}}, "electronic_permittivity_in_the_slab's_middle_in_r²SCAN": 9.9, "change_of_the_vacuum_level_from_the_clean_face's_in_r²SCAN_eV": -1.14}, "lines": [{"line": "Hf 4f7/2", "atom": "Hf1", "which_is": "Hf in HfCp(NMe2)3, bonded to 3 N and 5 C", "atoms_like_it_with_itself": 1, "bond_lengths_ang": {"N": [2.02, 2.04, 2.22], "C": [2.49, 2.5, 2.51, 2.53, 2.54]}, "height_over_the_clean_face's_outermost_heavy_atom_ang": 3.4, "binding_energy_eV": {"r²SCAN": 21.12, "HSE06": 21.03, "PBEsol": 20.82}, "shifts": [{"from": "free HfCp(NMe2)3's Hf bonded to 3 N and 5 C", "eV": {"r²SCAN": 0.67, "HSE06": 0.64, "PBEsol": 0.65}, "initial-state_part_in_r²SCAN_eV": 1.75, "final-state_part_in_r²SCAN_eV": -1.08}], "in_r²SCAN": {"bader_charge_without_and_with_the_hole_e": [2.28, 2.23], "species'_gain_of_bader_electrons_with_the_hole": 0.17, "correction_for_the_hole's_images_already_included_eV": 2.78}}, {"line": "N 1s", "atom": "N2", "which_is": "N in HfCp(NMe2)3, bonded to 2 C and Hf, and to In of the surface", "atoms_like_it_with_itself": 1, "bond_lengths_ang": {"C": [1.47, 1.48], "Hf": [2.22], "surface In": [2.3]}, "height_over_the_clean_face's_outermost_heavy_atom_ang": 1.8, "binding_energy_eV": {"r²SCAN": 403.3, "HSE06": 403.35, "PBEsol": 403.44}, "shifts": [{"from": "free HfCp(NMe2)3's N bonded to 2 C and Hf (the mean of 3 such atoms, at 402.88 eV in r²SCAN, which lie from 402.71 to 402.98)", "eV": {"r²SCAN": 0.42, "HSE06": 0.47, "PBEsol": 0.36}, "initial-state_part_in_r²SCAN_eV": 2.01, "final-state_part_in_r²SCAN_eV": -1.59}], "in_r²SCAN": {"bader_charge_without_and_with_the_hole_e": [-1.27, -1.21], "species'_gain_of_bader_electrons_with_the_hole": 0.25, "correction_for_the_hole's_images_already_included_eV": 2.51}}, {"line": "C 1s", "atom": "C3", "which_is": "C in HfCp(NMe2)3, bonded to 3 H and N", "atoms_like_it_with_itself": 6, "bond_lengths_ang": {"H": [1.09, 1.1, 1.1], "N": [1.45]}, "height_over_the_clean_face's_outermost_heavy_atom_ang": 5.7, "binding_energy_eV": {"r²SCAN": 291.15, "HSE06": 291.11, "PBEsol": 291.11}, "shifts": [{"from": "free HfCp(NMe2)3's C bonded to 3 H and N", "eV": {"r²SCAN": 0.39, "HSE06": 0.35, "PBEsol": 0.38}, "initial-state_part_in_r²SCAN_eV": 1.21, "final-state_part_in_r²SCAN_eV": -0.82}], "in_r²SCAN": {"bader_charge_without_and_with_the_hole_e": [0.37, -0.77], "species'_gain_of_bader_electrons_with_the_hole": 0.13, "range_of_the_like_atoms'_initial-state_shifts_from_this_one_eV": [-0.17, 0.28], "correction_for_the_hole's_images_already_included_eV": 3.03}}, {"line": "N 1s", "atom": "N4", "which_is": "N in HfCp(NMe2)3, bonded to 2 C and Hf", "atoms_like_it_with_itself": 2, "bond_lengths_ang": {"C": [1.45, 1.45], "Hf": [2.04]}, "height_over_the_clean_face's_outermost_heavy_atom_ang": 4.9, "binding_energy_eV": {"r²SCAN": 403.31, "HSE06": 403.31, "PBEsol": 403.49}, "shifts": [{"from": "free HfCp(NMe2)3's N bonded to 2 C and Hf (the mean of 3 such atoms, at 402.88 eV in r²SCAN, which lie from 402.71 to 402.98)", "eV": {"r²SCAN": 0.44, "HSE06": 0.43, "PBEsol": 0.41}, "initial-state_part_in_r²SCAN_eV": 1.46, "final-state_part_in_r²SCAN_eV": -1.02}], "in_r²SCAN": {"bader_charge_without_and_with_the_hole_e": [-1.27, -1.2], "species'_gain_of_bader_electrons_with_the_hole": 0.15, "range_of_the_like_atoms'_initial-state_shifts_from_this_one_eV": [0.0, 0.18], "correction_for_the_hole's_images_already_included_eV": 2.92}}, {"line": "C 1s", "atom": "C5", "which_is": "C in HfCp(NMe2)3, bonded to H, 2 C and Hf", "atoms_like_it_with_itself": 5, "bond_lengths_ang": {"H": [1.08], "C": [1.41, 1.42], "Hf": [2.51]}, "height_over_the_clean_face's_outermost_heavy_atom_ang": 4.6, "binding_energy_eV": {"r²SCAN": 290.11, "HSE06": 290.18, "PBEsol": 290.15}, "shifts": [{"from": "free HfCp(NMe2)3's C bonded to H, 2 C and Hf", "eV": {"r²SCAN": 0.18, "HSE06": 0.15, "PBEsol": 0.16}, "initial-state_part_in_r²SCAN_eV": 1.22, "final-state_part_in_r²SCAN_eV": -1.04}], "in_r²SCAN": {"bader_charge_without_and_with_the_hole_e": [-0.15, -1.27], "species'_gain_of_bader_electrons_with_the_hole": 0.13, "range_of_the_like_atoms'_initial-state_shifts_from_this_one_eV": [-0.18, 0.04], "correction_for_the_hole's_images_already_included_eV": 2.85}}, {"line": "In 3d5/2", "atom": "In6", "which_is": "surface In bonded to 3 P, and to N of the species", "atoms_like_it_with_itself": 1, "bond_lengths_ang": {"P": [2.53, 2.54, 2.6], "species N": [2.3]}, "height_over_the_clean_face's_outermost_heavy_atom_ang": -0.3, "binding_energy_eV": {"r²SCAN": 449.12, "HSE06": 449.1, "PBEsol": 449.01}, "shifts": [{"from": "the substrate's own line", "eV": {"r²SCAN": -0.1, "HSE06": -0.08, "PBEsol": -0.11}, "initial-state_part_in_r²SCAN_eV": -0.28, "final-state_part_in_r²SCAN_eV": 0.18}], "in_r²SCAN": {"bader_charge_without_and_with_the_hole_e": [1.01, 1.18], "correction_for_the_hole's_images_already_included_eV": 2.28}}], "agreement_of_the_functionals": {"shifts_whose_sign_they_agree_on": 5, "shifts_whose_sign_they_disagree_on": 0, "other_shifts_within_0.1_eV_of_zero_in_one_or_more": 1, "their_mean_span": "0.05 eV, or 13% of the shifts' mean size"}, "clean_face's_top_atoms'_binding_energies_in_r²SCAN_eV": ["In bonded to 3 P, 0.7 Å deep: 449.51"], "structure": {"about": "In Å, with z along the outward normal. The atoms with lines are numbered, and the rest of the species and the slab's nearest atoms follow.", "cell_ang": [[12.486, 0.0, 0.0], [0.0, 11.772, 0.0], [0.0, 0.0, 26.0]], "atoms": ["Hf1 0.00 0.00 0.00", "N2 1.05 -1.06 -1.65", "C3 -0.69 -2.09 2.23", "N4 0.31 -1.38 1.46", "C5 -0.30 2.17 1.22", "In6 1.00 -0.05 -3.72", "C 1.80 1.66 0.47", "C 1.07 2.21 -0.61", "C -0.22 2.53 -0.14", "C 0.96 1.64 1.61", "H 2.83 1.34 0.43", "H 1.45 2.36 -1.61", "H -1.02 2.93 -0.75", "H -1.16 2.26 1.86", "H 1.22 1.27 2.59", "C 0.38 -2.34 -1.92", "C 2.45 -1.36 -1.30", "H -0.62 -2.18 -2.33", "H 0.95 -2.92 -2.66", "H 0.30 -2.96 -1.02", "H 2.50 -2.03 -0.43", "H 2.95 -1.88 -2.13", "H 3.01 -0.45 -1.09", "C -2.53 -1.36 -0.56", "N -2.01 -0.06 -0.18", "C -3.10 0.90 -0.13", "H -1.78 -2.15 -0.51", "H -3.36 -1.67 0.10", "H -2.93 -1.36 -1.59", "H -3.88 0.56 0.57", "H -2.75 1.87 0.20", "H -3.57 1.02 -1.11", "C 1.61 -1.56 2.08", "H -0.70 -1.75 3.28", "H -1.69 -1.93 1.83", "H -0.50 -3.17 2.24", "H 2.39 -0.98 1.57", "H 1.93 -2.61 2.06", "H 1.60 -1.24 3.14", "P 3.12 1.32 -3.49", "P -1.16 1.27 -3.43", "P 0.94 -1.85 -5.59", "In -3.20 -0.02 -4.08", "P 3.01 -4.75 -3.43", "P 7.20 1.23 -3.46", "P -1.18 -4.81 -3.45", "In 0.93 -5.99 -4.10", "In 5.13 -0.01 -4.11", "In -1.10 -3.40 -5.61"]}, "run_times": ["the ground state of a slab in VASP, in PBEsol and then r²SCAN, with its answer to a field (98 atoms): 1,462 s on 16 vCPUs (AMD EPYC).", "the ground state of a slab in VASP, in PBEsol and then r²SCAN and then HSE06 (98 atoms): 2,781 s on 16 vCPUs (AMD EPYC).", "a core hole of a slab in VASP, in PBEsol and then r²SCAN, 6 runs (98 atoms): 565 to 786 s each on 16 vCPUs (AMD EPYC, Intel Xeon).", "a core hole of a slab in VASP, in PBEsol and then r²SCAN and then HSE06, 6 runs (98 atoms): 1,268 to 2,369 s each on 16 vCPUs (AMD EPYC, Intel Xeon)."]}